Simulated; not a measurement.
{"formula": "GaAl2As3", "space_group": "Cc", "property": "electronic permittivity and Born charges", "method": {"name": "HSE06 perturbation theory, with the ions held, on the structure from r²SCAN", "program": "dft", "known_error": "In our tests of HSE06 on 19 crystals without moments, the electronic permittivity was typically 2% from the measured one, and at worst 35% too low."}, "notes": ["The indices and the reflectance, at normal incidence, hold well below the gap and above the vibrations, and the polarisability is by Clausius and Mossotti's relation. A single permittivity is a mean over directions, and the single index and the reflectance follow from the mean electronic permittivity. The principal indices are listed lowest first, and the birefringence is their spread.", "Tensors have x along a and y in the plane of a and b, and a Born tensor is that of the atom at its site's listed position, with a row for each direction of the field. An element's sites are numbered in the structure's order.", "The structure's stability wasn't tested in HSE06.", "The remaining notes are on the crystal's structure and ground state.", "The gap in r²SCAN is typically 20 to 30% too narrow, by our tests."], "structure": {"cell": {"a": 6.948, "b": 12.042, "c": 6.947, "beta": 109.41}, "sites": [["Ga", "4a", 0, 0.0831, 0], ["Al", "4a", 0.0002, 0.2499, 0.4999], ["Al", "4a", 0.4993, 0.0833, 0.4998], ["As", "4a", 0.3745, 0.4166, 0.1248], ["As", "4a", 0.3749, 0.25, 0.6251], ["As", "4a", 0.3752, 0.0834, 0.125]], "relaxed_in": "r²SCAN", "starting_structure": "a calculated one from the Alexandria database"}, "values": {"electronic_permittivity": 8.92, "refractive_index": 2.99, "principal_refractive_indices": [2.984, 2.984, 2.99], "birefringence": 0.006, "reflectance_below_the_gap": 0.248, "electronic_polarisability_Å3_per_formula_unit": 23.7, "electronic_permittivity_tensor": [[8.91, 0, 0.01], [0, 8.91, 0], [0.01, 0, 8.94]], "born_charges_e": [{"site": "Ga", "mean": 2.25, "tensor": [[2.25, 0.01, -0.01], [0.01, 2.24, 0.08], [-0.01, -0.09, 2.25]]}, {"site": "Al1", "mean": 2.13, "tensor": [[2.14, -0.09, -0.03], [0.15, 2.13, 0.11], [-0.03, -0.12, 2.12]]}, {"site": "Al2", "mean": 2.13, "tensor": [[2.11, 0.11, 0.06], [-0.13, 2.15, -0.01], [0.06, 0.02, 2.12]]}, {"site": "As1", "mean": -2.14, "tensor": [[-2.18, 0.05, -0.04], [0.05, -2.12, -0.02], [-0.01, -0.06, -2.11]]}, {"site": "As2", "mean": -2.18, "tensor": [[-2.2, 0.04, 0.02], [0.05, -2.17, 0.01], [0.02, -0.05, -2.18]]}, {"site": "As3", "mean": -2.19, "tensor": [[-2.13, -0.01, 0.01], [0.01, -2.23, 0.02], [-0.03, -0.01, -2.2]]}]}, "ground_state": {"method": "r²SCAN", "program": "dft", "energy_above_hull_meV_per_atom": 3, "magnetic_order": "none"}, "notes_on_the_results": {"notes": ["The field's k-mesh was a little too coarse. So the response is corrected by two thirds of the change that r²SCAN shows from that mesh to a converged one, since HSE06's electronic permittivity changed by about that share in our tests. Uncorrected, its mean is 8.74."]}, "run_times": {"this_property": ["HSE06 single point (12 atoms, 3×3×3 k-mesh): 44 s on 16 vCPUs (AMD EPYC).", "HSE06 DFPT permittivity and Born charges with their ground state, 2 runs (12 atoms): 7.3 min (3×3×3 k-mesh) and 2.8 h (4×4×4 k-mesh) on 16 vCPUs (AMD EPYC).", "r²SCAN DFPT permittivity and Born charges with their ground state, 3 runs (12 atoms): from 28 s (3×3×3 k-mesh) to 8.4 min (4×4×4 k-mesh, 8×8×8 k-mesh for the field's response in a reduced basis) on 16 vCPUs (AMD EPYC), summing to 12 min.", "Together these used 50 vCPU-hours."]}}